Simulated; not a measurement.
{"formula": "La2Al2Ge3", "space_group": "C2/m", "property": "electric field gradients and quadrupole couplings", "method": {"name": "r²SCAN", "program": "dft", "known_error": "In our tests on 74 crystals, 83 quadrupole couplings of various elements lay typically 10% from the measured ones, and within 25% four times in five, though small ones can be far off."}, "notes": ["The gradients are for atoms at rest. Vzz is the tensor's principal value of largest size. A coupling is the size of eQVzz/h, for the isotope's tabulated quadrupole moment Q (Stone, IAEA, INDC(NDS)-0833, 2021). A site's number counts its element's sites in the structure's order."], "caution": "Some of these results are doubtful; see the notes after them.", "values": {"sites": {"La1": {"Vzz_1e21_V_per_m2": 4.24, "asymmetry": 0.4, "isotope": "139La", "quadrupole_coupling_size_MHz": 21.1, "highest_NQR_line_MHz": 4.46}, "La2": {"Vzz_1e21_V_per_m2": -2.27, "asymmetry": 0.43, "isotope": "139La", "quadrupole_coupling_size_MHz": 11.3, "highest_NQR_line_MHz": 2.38}, "Al1": {"Vzz_1e21_V_per_m2": 0.78, "asymmetry": 0.03, "Vzz_axis": "at 83° to its shortest bond (to Ge)", "isotope": "27Al", "quadrupole_coupling_size_MHz": 2.76, "highest_NQR_line_MHz": 0.829}, "Al2": {"Vzz_1e21_V_per_m2": 0.87, "asymmetry": 0.96, "Vzz_axis": "at 80° to its shortest bond (to Ge)", "isotope": "27Al", "quadrupole_coupling_size_MHz": 3.07, "highest_NQR_line_MHz": 0.818}, "Ge1": {"Vzz_1e21_V_per_m2": -2.17, "asymmetry": 0.91, "isotope": "73Ge", "quadrupole_coupling_size_MHz": 10.3, "highest_NQR_line_MHz": 1.6}, "Ge2": {"Vzz_1e21_V_per_m2": -4.72, "asymmetry": 0.18, "isotope": "73Ge", "quadrupole_coupling_size_MHz": 22.4, "highest_NQR_line_MHz": 3.72}, "Ge3": {"Vzz_1e21_V_per_m2": 8.92, "asymmetry": 0.98, "isotope": "73Ge", "quadrupole_coupling_size_MHz": 42.3, "highest_NQR_line_MHz": 6.46}}}, "structure": {"cell": {"a": 16.098, "b": 4.298, "c": 12.003, "beta": 126.36}, "sites": [["La", "4i", 0.1023, 0, 0.447], ["La", "4i", 0.2324, 0, 0.8387], ["Al", "4i", 0.0887, 0, 0.1522], ["Al", "4i", 0.4536, 0, 0.1863], ["Ge", "4i", 0.1076, 0, 0.9564], ["Ge", "4i", 0.3459, 0, 0.7001], ["Ge", "4i", 0.4215, 0, 0.3738]], "relaxed_in": "r²SCAN", "starting_structure": "a calculated one from the Alexandria database"}, "ground_state": {"method": "r²SCAN", "program": "dft", "energy_above_hull_meV_per_atom": 17, "magnetic_order": "none"}, "notes_on_the_results": {"notes": ["By Löwdin's projections, Al1's p orbital along the axis of Vzz holds 0.60 electrons, and the two across it 0.64 each on average; Al2's p orbital along the axis of Vzz holds 0.62 electrons, and the two across it 0.67 each on average. These counts move charge from anions to cations, so they compare only between sites with like neighbours, and to about 0.03 electron. In our tests an imbalance of under 0.2 electron followed the gradient poorly.", "At La1, La2, Ge1, Ge2 and Ge3, a coarser mesh of k-points may change the gradient by up to a quarter, or by 0.04 × 10²¹ V/m² where it is small.", "Where the asymmetry is near 1, Vzz's sign and axis say little."]}, "run_times": {"this_property": ["r²SCAN single point with electric field gradients, 2 runs (14 atoms): 15 s (300 k-points) and 28 s (640 k-points) on 16 vCPUs (AMD EPYC).", "r²SCAN single point (14 atoms, 300 k-points): 25 s on 16 vCPUs (AMD EPYC).", "Together these used 18 vCPU-minutes."]}}